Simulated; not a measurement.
{"formula": "In3SnO6", "space_group": "R-3", "property": "Mössbauer parameters", "of": {"nucleus": "119Sn"}, "method": {"name": "r²SCAN", "program": "dft", "known_error": "In our tests its isomer shifts missed 27 measured ones by 0.12 mm/s on average, and its splittings were typically a quarter off, and too large for tin(II)."}, "notes": ["The parameters are for atoms at rest. Velocities are for the γ ray of 23.87 keV. The splitting has the sign of eQVzz, for the excited level's tabulated quadrupole moment Q of −132 mb (Stone, IAEA, INDC(NDS)-0833, 2021). A site's number counts its element's sites in the structure's order.", "The isomer shift is against CaSnO₃ or SnO₂, from the density at the nucleus by a straight line that is fitted to the measured shifts of 27 sites. How well it ranks similar crystals hasn't been tested.", "Spin–orbit coupling is left out, which can move the gradients at and beside In and Sn. In our tests it moved some heavy elements' by next to nothing, and Bi's in Bi₂Se₃ by over half."], "structure": {"cell": {"a": 9.21, "c": 11.027}, "sites": [["In", "18f", 0.0396, 0.2645, 0.2116], ["Sn", "3a", 0, 0, 0], ["Sn", "3b", 0, 0, 0.5], ["O", "18f", 0.0256, 0.1854, 0.8778], ["O", "18f", 0.0274, 0.2102, 0.404]], "relaxed_in": "r²SCAN", "starting_structure": "a calculated one from the Alexandria database"}, "values": {"sites": {"Sn1": {"isomer_shift_mm_per_s": 0.55, "quadrupole_splitting_mm_per_s": 0.38, "Vzz_1e21_V_per_m2": -4.64, "asymmetry": 0, "Vzz_axis": "along c"}, "Sn2": {"isomer_shift_mm_per_s": 0.57, "quadrupole_splitting_mm_per_s": -0.46, "Vzz_1e21_V_per_m2": 5.51, "asymmetry": 0, "Vzz_axis": "along c"}}, "mean_isomer_shift_mm_per_s": 0.56}, "ground_state": {"method": "r²SCAN", "program": "dft", "energy_above_hull_meV_per_atom": 107, "magnetic_order": "none"}, "notes_on_the_results": {"notes": ["By Löwdin's projections, Sn1's valence shell holds 0.88 s and 1.47 p electrons, of which the p orbital along the axis of Vzz holds 0.50 electrons, and the two across it 0.49 each on average; Sn2's valence shell holds 0.90 s and 1.47 p electrons, of which the p orbital along the axis of Vzz holds 0.48 electrons, and the two across it 0.49 each on average. These counts move charge from anions to cations, so they compare only between sites with like neighbours, and to about 0.03 electron. In our tests an imbalance of under 0.2 electron followed the gradient poorly. In a few test crystals an s electron was worth about +3.6 mm/s of shift, and a p electron −0.4."]}, "run_times": {"this_property": ["r²SCAN single point with electric field gradients, 2 runs (20 atoms): 10 s (432 k-points) and 13 s (686 k-points) on 16 vCPUs (AMD EPYC).", "r²SCAN single point (20 atoms, 432 k-points): 15 s on 16 vCPUs (AMD EPYC).", "Together these used 10 vCPU-minutes."]}}